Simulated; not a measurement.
{"formula": "Sr6Nb2O11", "space_group": "P1", "property": "large polarons", "method": {"name": "r²SCAN, by Fröhlich's model and Feynman's solution of it, from the band masses, the Born charges and the vibrations at Γ", "program": "dft", "known_error": "In our tests on six simple semiconductors and halides, the electrons' coupling lay within 20% of the value that follows from measurements in five (listed by Devreese, arXiv:cond-mat/0004497) and was half of it in CuCl (whose measured phonon we took from memory), and holes, edges of d or f bands and compounds of Pb, Bi or Po weren't tested."}, "notes": ["Masses are in electron masses, at the polar phonons' energy from each band edge, and α is the Fröhlich coupling. The model leaves out short-range forces, which can trap a carrier whatever its α.", "Here k is in the reciprocal vectors of the cell that is given.", "The remaining notes are on the crystal's structure and ground state.", "In a wide-gap oxide of Ti, V, Nb, Ta, Mo or W, the gap in r²SCAN is typically 0 to 15% below the measured edge of absorption, by our tests."], "structure": {"cell": {"a": 5.952, "b": 5.962, "c": 19.284, "alpha": 81.7, "beta": 82.42, "gamma": 60.09}, "sites": [["Sr", "1a", 0, 0, 0], ["Sr", "1a", 0.0257, 0.081, 0.8166], ["Sr", "1a", 0.177, 0.2625, 0.402], ["Sr", "1a", 0.2273, 0.3586, 0.2186], ["Sr", "1a", 0.3091, 0.3161, 0.0301], ["Sr", "1a", 0.3882, 0.4441, 0.689], ["Sr", "1a", 0.4734, 0.5877, 0.5004], ["Sr", "1a", 0.5252, 0.6342, 0.3178], ["Sr", "1a", 0.6641, 0.7178, 0.9011], ["Sr", "1a", 0.6924, 0.7954, 0.7183], ["Sr", "1a", 0.8271, 0.8905, 0.5292], ["Sr", "1a", 0.8774, 0.0428, 0.1888], ["Nb", "1a", 0.0281, 0.2454, 0.6093], ["Nb", "1a", 0.342, 0.3997, 0.8596], ["Nb", "1a", 0.6742, 0.6796, 0.1093], ["Nb", "1a", 0.8483, 0.9568, 0.359], ["O", "1a", 0.0065, 0.6797, 0.1093], ["O", "1a", 0.0528, 0.5182, 0.7954], ["O", "1a", 0.0836, 0.0691, 0.2964], ["O", "1a", 0.0968, 0.6719, 0.9236], ["O", "1a", 0.1479, 0.7031, 0.4167], ["O", "1a", 0.1601, 0.0632, 0.529], ["O", "1a", 0.1831, 0.4761, 0.5817], ["O", "1a", 0.2153, 0.1081, 0.6901], ["O", "1a", 0.2337, 0.1548, 0.9126], ["O", "1a", 0.4443, 0.6453, 0.802], ["O", "1a", 0.4863, 0.8041, 0.0288], ["O", "1a", 0.5194, 0.0392, 0.1369], ["O", "1a", 0.5411, 0.5553, 0.1898], ["O", "1a", 0.5443, 0.2005, 0.3047], ["O", "1a", 0.5903, 0.1199, 0.7984], ["O", "1a", 0.6244, 0.8425, 0.422], ["O", "1a", 0.6283, 0.2911, 0.9244], ["O", "1a", 0.6967, 0.5777, 0.6097], ["O", "1a", 0.7522, 0.2404, 0.4214], ["O", "1a", 0.7976, 0.0904, 0.6361], ["O", "1a", 0.9023, 0.32, 0.0817], ["O", "1a", 0.9294, 0.6883, 0.2941]], "relaxed_in": "r²SCAN", "starting_structure": "a calculated one from the Alexandria database"}, "values": {"electron_frohlich_coupling": 3.83, "electron_polaron_binding_meV": 251, "electron_polaron_mass_m_e": 4.9, "hole_frohlich_coupling": null, "hole_polaron_binding_meV": null, "hole_polaron_mass_m_e": null, "mean_longitudinal_polar_phonon_meV": 62}, "ground_state": {"method": "r²SCAN", "program": "dft", "energy_above_hull_meV_per_atom": 0, "magnetic_order": "none"}, "notes_on_the_results": {"notes": ["ε∞ is 3.75 and ε₀ is 16.1, and 1/ε∞ − 1/ε₀, as a mean over directions, is 0.204. The longitudinal polar modes that screen most lie between 29 and 92 meV. One mean stands for them only roughly.", "Electrons, at Γ: the conductivity mass is 2.0, and α uses ⟨√m⟩² = 1.5. Summed over the polar modes, α is 3.83, and with a mean phonon of 62 meV the length √(ħ/2mω) is 6.4 Å. The polaron is bound by 251 meV, and its mass is 4.9.", "Holes, at the zone-boundary point k = (0, 0.5, 0.5): by our interpolation, one of their bands is flat, or curves the other way, in some direction, so no mass is given, and the model isn't applied.", "Each band within 0.12 eV of an edge is calculated out to 0.4 Å⁻¹ from it, and interpolated smoothly between the calculated directions. The conductivity mass is from the carriers' mean squared speed in those bands, by Boltzmann's weights. Their kT is set to two fifths of the phonons' energy, so that a parabolic band's current would be carried at that energy.", "For the coupling and the range of masses, a band is taken as a parabola in each direction, which understates α and the polaron's mass where it flattens further out. Where it doesn't reach the phonons' energy, the parabola is fitted where it comes nearest to that, and is rough. In the coupling, a split-off band counts by its Boltzmann factor at 300 K, or is left out if it's over 0.04 eV away and flat in some direction. A polaron's mass is the conductivity mass times the factor that Feynman's whole solution gives for the ellipsoid that best fits its band."]}, "run_times": {"this_property": ["r²SCAN DFPT Γ-point phonons, permittivity and Born charges with their ground state (38 atoms, 16 k-points, further k-points of its own for the field's response): 7.5 min on 16 vCPUs (Intel Xeon).", "r²SCAN single point with band energies, 8 runs (38 atoms, 16 k-points): from 12 s (bands at 8 k-points) to 3.6 min (bands at 189 k-points) on 16 vCPUs, summing to 10 min.", "Together these used 4.7 vCPU-hours."]}}